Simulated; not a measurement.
{"formula": "Na2CaCeSe4", "space_group": "P2/m", "property": "Bader charges", "method": {"name": "r²SCAN+rVV10, with Bader's analysis of the density", "program": "our DFT code", "known_error": "In our tests on over 100 crystals, our DFT code's and VASP's mean charges of an element differed by 0.01 e in the median, and by about 0.3 e at most, in perchlorates, where our DFT code's match a calculation with all the electrons."}, "notes": ["Sites are numbered by element in the order of the structure's list, and are given only where an element's atoms differ by 0.05 e or more.", "A Bader charge is not an oxidation state: in a salt it's usually smaller, and in an alloy it also counts how the atoms share the space.", "Our own script averages the atoms' charges, and gives any maximum of the density on a bond between two like atoms of a non-metal or metalloid to those atoms.", "The remaining notes are on the crystal's structure and ground state.", "r²SCAN leaves the 4f electron of trivalent Ce at the Fermi level, which can make an insulator a metal. A partly filled 4f shell has several states in r²SCAN, and a calculation can end in one that is up to 0.1 eV per atom above the lowest."], "caution": "The crystal's structure or ground state is in some doubt; see the notes after the results.", "values": {"mean_charges_e": {"Na": 0.86, "Ca": 1.49, "Ce": 1.86, "Se": -1.27}, "charges_of_unlike_sites_e": {"Se1": -1.3, "Se2": -1.24}, "mean_basin_volumes_Å3": {"Na": 9.7, "Ca": 13.7, "Ce": 19.5, "Se": 38.8}}, "structure": {"cell": {"a": 7.215, "b": 4.22, "c": 7.218, "beta": 109.27}, "sites": [["Na", "1a", 0, 0, 0], ["Na", "1e", 0.5, 0.5, 0], ["Ca", "1f", 0, 0.5, 0.5], ["Ce", "1g", 0.5, 0, 0.5], ["Se", "2m", 0.2555, 0, 0.7338], ["Se", "2n", 0.2627, 0.5, 0.2651]], "relaxed_in": "r²SCAN+rVV10", "starting_structure": "a calculated one from the Alexandria database"}, "ground_state": {"method": "r²SCAN+rVV10", "program": "our DFT code", "energy_above_hull_meV_per_atom": 11, "magnetic_order": "none"}, "notes_on_the_results": {"notes": ["The remaining notes are on the crystal's structure and ground state.", "At its size, the gap in r²SCAN+rVV10 is typically 20 to 40% too narrow, by our tests, and can be under half the real one.", "Its Ce comes out tetravalent, with no moment, which is doubtful in a compound without N, O, F or Cl: in our tests Ce was trivalent in all 30 such compounds that had a gap and a measured structure, though most of their formulas ask for that. So the real crystal, if it exists, may have moments on Ce, and then a narrower gap or none, whatever the method's usual error."]}, "run_times": {"this_property": ["Our DFT code, r²SCAN+rVV10 single point with Bader charges (8 atoms, 200 k-points): 46 s on 4 vCPUs (Intel Xeon)."]}}